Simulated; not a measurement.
{"formula": "BaNi2(PO4)2", "space_group": "R-3", "property": "lattice thermal conductivity", "of": {"temperature_K": 300}, "method": {"name": "the phonons' Boltzmann equation with three-phonon, four-phonon and isotope scattering but none by spins, and wave-like tunnelling between branches, on forces from r²SCAN+U", "program": "The DFT code, phono3py 4.13 and FourPhonon 1.3, with our own scripts for the force constants", "known_error": "In our test of r²SCAN near 300 K on 44 crystals that are bonded in three dimensions, it lay typically 13% above single crystals' measured values and 50% above polycrystals', and one in ten was off by a factor of 2. None of those was a metal or a magnet, or held hydrogen."}, "notes": ["The conductivity is a mean over directions, for the perfect lattice as it is at 0 K, whether or not that survives to this temperature.", "The force constants were fitted to the forces in 108 randomly displaced supercells, with Born charges found by perturbation theory with PBEsol+U, on the crystal as relaxed in that, with a U of 6.2 eV on Ni.", "The forces are those of the antiferromagnetic state that was calculated, at 0 K. Heat that the spins carry is left out, and so is their scattering of phonons. That scattering would lower the lattice's part, above all where the spins are disordered. In our test at 300 K, MnF₂, MnO and MnTe, and NiO and Fe₂O₃ with a U, came out at 0.7 to 1.4 times their measured conductivities, but Cr₂O₃ at 3.4 times.", "The strongest bonds set the cubic forces' share, which says little of a loosely held atom.", "The carriers' medians are weighted by the heat that each mode carries, and that of the free path needn't be the product of the other two. These medians follow whichever modes still carry the heat, so more scattering can raise them.", "The carriers' speed along a direction is only its part that way, and the figures that name no direction are of the mean.", "Branches are counted from the lowest at each wavevector.", "The phonons' mesh has 729 wavevectors, and a listed mode's share of the heat is that of all its equivalent wavevectors together. The modes nearest Γ also stand for the longer waves that the mesh misses, so their shares, and those of the lowest frequencies, depend on the mesh.", "Tunnelling between branches is in the conductivity, and is left out of the shares of the heat and of the medians.", "The grains' walls are taken to scatter every phonon. The values by axis within one grain have the bulk crystal's tunnelling.", "An element's sites are numbered in the order in which the structure lists them.", "The heat capacity and the diffusivity too are the vibrations' alone.", "Wavevectors q are in the reciprocal axes of the conventional cell.", "The remaining notes are on the crystal's structure and ground state.", "In our tests on oxides of divalent Mn or Ni, the gap in r²SCAN with a U was mostly too narrow, by up to 1.8 eV.", "r²SCAN+U can choose the wrong magnetic order, or give one to a crystal that really has none."], "values": {"conductivity_W_per_m_K": 5.0, "conductivity_by_axis_W_per_m_K": {"a": 6.2, "b": 6.2, "c": 2.5}, "isotopically_pure_conductivity_W_per_m_K": 5.0, "conductivity_in_100_nm_grains_W_per_m_K": 3.7, "conductivity_by_axis_within_one_100_nm_grain_W_per_m_K": {"a": 4.8, "b": 4.8, "c": 1.6}, "frequency_below_which_heat_is_carried_in_100_nm_grains_cm-1": {"50%": 97, "90%": 243}, "percent_of_heat_by_the_lowest_three_branches_in_100_nm_grains": 48, "lattice_thermal_diffusivity_mm2_per_s": 2.1, "isochoric_heat_capacity_MJ_per_m3_K": 2.36, "heat_carriers": {"median_free_path_nm": 19, "median_speed_km_per_s": 2.8, "median_lifetime_ps": 7.3, "percent_of_heat_capacity_that_carries_half_the_heat": 1.6}, "heat_carriers_along_the_best_direction": {"median_speed_km_per_s": 2.3, "median_lifetime_ps": 5.9, "percent_of_heat_capacity_that_carries_half_the_heat": 1.0}, "heat_carriers_along_the_worst_direction": {"median_speed_km_per_s": 1.9, "median_lifetime_ps": 14, "percent_of_heat_capacity_that_carries_half_the_heat": 0.24}, "frequency_below_which_heat_is_carried_cm-1": {"50%": 67, "90%": 215}, "percent_of_heat_by_frequency_cm-1": {"0 to 50": 28, "50 to 100": 34, "100 to 150": 17, "150 to 200": 10, "200 to 250": 5, "250 to 300": 3, "over 300": 4}, "percent_of_heat_by_branch": {"1": 19, "2": 17, "3": 23, "4": 4, "5": 8, "6": 9, "7 to 39": 20}, "modes_that_carry_the_most_heat": [{"branch": 3, "at": "q = (1/9, 0, 0)", "equivalent_wavevectors": 6, "frequency_cm-1": 57, "speed_km_per_s": 5.7, "lifetime_ps": 15, "percent_of_heat": 4.8}, {"branch": 3, "at": "q = (1/9, 0, 1/3)", "equivalent_wavevectors": 6, "frequency_cm-1": 59, "speed_km_per_s": 5.3, "lifetime_ps": 16, "percent_of_heat": 3.4}, {"branch": 2, "at": "q = (0, 1/9, 1/3)", "equivalent_wavevectors": 6, "frequency_cm-1": 35, "speed_km_per_s": 3.2, "lifetime_ps": 40, "percent_of_heat": 3.3}, {"branch": 2, "at": "q = (1/9, 0, 0)", "equivalent_wavevectors": 6, "frequency_cm-1": 33, "speed_km_per_s": 3.5, "lifetime_ps": 25, "percent_of_heat": 3.1}, {"branch": 3, "at": "q = (0, 1/9, 1/3)", "equivalent_wavevectors": 6, "frequency_cm-1": 62, "speed_km_per_s": 5.4, "lifetime_ps": 13, "percent_of_heat": 3.0}, {"branch": 3, "at": "q = (0, 0, 1/3)", "equivalent_wavevectors": 2, "frequency_cm-1": 19, "speed_km_per_s": 4.0, "lifetime_ps": 120, "percent_of_heat": 2.8}, {"branch": 1, "at": "q = (1/9, 0, 0)", "equivalent_wavevectors": 6, "frequency_cm-1": 29, "speed_km_per_s": 3.2, "lifetime_ps": 25, "percent_of_heat": 2.5}, {"branch": 1, "at": "q = (0, 1/9, 1/3)", "equivalent_wavevectors": 6, "frequency_cm-1": 29, "speed_km_per_s": 2.8, "lifetime_ps": 40, "percent_of_heat": 2.5}], "heat_capacity_weighted_anharmonic_linewidth_percent_of_frequency": 1.7, "cubic_forces_at_classical_thermal_displacements_percent_of_harmonic": 14, "four_phonon_percent_of_heat_carrying_phonons_scattering": 8, "tunnelling_percent_of_conductivity": 5}, "structure": {"cell": {"a": 4.809, "c": 23.379}, "sites": [["Ba", "3a", 0, 0, 0], ["Ni", "6c", 0, 0, 0.1688], ["P", "6c", 0, 0, 0.4268], ["O", "6c", 0, 0, 0.362], ["O", "18f", 0.0088, 0.3111, 0.5517]], "relaxed_in": "r²SCAN+U (U = 2.4 eV on Ni)", "starting_structure": "a measured one from the Crystallography Open Database"}, "ground_state": {"method": "r²SCAN+U", "program": "dft", "energy_above_hull_meV_per_atom": 0, "magnetic_order": "antiferromagnetic"}, "notes_on_the_results": {"notes": ["The conductivity would be 9% higher without four-phonon scattering, and unchanged in the relaxation-time approximation.", "Our own correction for the longest sound waves, which phono3py's mesh samples poorly, gives 11% of the conductivity.", "Tunnelling isn't calculated again for the mean values without four-phonon scattering, with one isotope of each element and in grains, but is held at 0.24 W/(m K).", "By the fitted force constants, the lowest optical mode at Γ is 88 cm⁻¹, moving the atoms mostly perpendicular to c, with 66% of its kinetic energy on Ba, 17% on Ni and 12% on O (12% on O2); and the lowest mode of the waves that double the cell, at q = (0, 0, 3/2), is 62 cm⁻¹, moving the atoms mostly perpendicular to c, with 46% of its kinetic energy on Ni, 37% on O (35% on O2) and 17% on P.", "A separate calculation of its harmonic spectrum, by frozen waves, found no imaginary mode at its own wavevectors."]}, "run_times": {"this_property": ["Drawing of randomly displaced supercells: 2 s on 4 vCPUs (AMD EPYC).", "r²SCAN+U single point, 106 runs (spin-polarised): from 10 s (39 atoms, 2×2×2 k-mesh) to 43 s (65 atoms, 12 k-points) on 16 vCPUs (AMD EPYC), summing to 32 min.", "r²SCAN+U single point, 6 runs (39 atoms, 6 k-points, spin-polarised): 24 to 30 s each on 4 vCPUs (AMD EPYC), summing to 2.7 min.", "PBEsol+U single point, 2 runs (13 atoms, spin-polarised): 9 s (64 k-points) and 33 s (256 k-points) on 4 vCPUs (AMD EPYC).", "PBEsol+U relaxation (13 atoms, 64 k-points, spin-polarised, 7 steps): 20 s on 4 vCPUs (AMD EPYC).", "PBEsol+U single point with band energies (13 atoms, 256 k-points, bands at 69 k-points, spin-polarised): 23 s on 16 vCPUs (AMD EPYC).", "PBEsol+U single point with band energies (13 atoms, 256 k-points, bands at 23 k-points, spin-polarised): 39 s on 4 vCPUs (AMD EPYC).", "PBEsol+U DFPT permittivity and Born charges with their ground state (13 atoms, 64 k-points, spin-polarised): 79 s on 16 vCPUs (AMD EPYC).", "phono3py and FourPhonon, phonon Boltzmann transport with three-phonon scattering and randomly sampled four-phonon processes, after a fit of force constants to given forces (13 atoms, 729 three-phonon q-points): 5.5 min on 16 vCPUs (AMD EPYC).", "Together these used 11 vCPU-hours."]}}